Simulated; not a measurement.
{"formula": "Zr2Si", "space_group": "I4/mcm", "property": "orbital make-up of the electronic states", "method": {"name": "r²SCAN, with Löwdin's projections of the states", "program": "our DFT code", "known_error": "In our tests on 61 crystals, our DFT code and VASP agreed within 0.05 eV on a centre and 1 point on a share nine times in ten, but another choice of orbitals often changes a share by 10 to 60% of itself, and typically moves a centre by 0.1 eV, or by 0.3 for an early metal's d and 0.7 for a metal's p."}, "notes": ["Our DFT code projects the states on free atoms' orbitals, made orthogonal by Löwdin's method, and our own script averages over energy, so counts and shares are approximate.", "A shell's centre is the mean energy of the middle 80% of its filled states, over all its element's atoms, and its marks are the means around their 10% and 90% points. Its count includes its share of the bonds, so a formally empty shell has one too.", "Energies are from the Fermi level, and states are counted down to −17 eV. A shell may have gaps between its marks, so its centre is a mean and needn't be a level. Weight in a distant band can pull a mark far out, and the centre too.", "Densities of states are of both spins, and are converged to about 5%, except beside narrow peaks and in dips. Those at the Fermi level are averaged over about 0.1 eV, so beside a steep edge they take in its tail.", "The rest of the states lies in shells that aren't named, such as most elements' outer s, or in no orbital, as between the atoms. Most metals' empty p shells aren't projected on, so their neighbours' counts and shares take in part of that weight."], "structure": {"cell": {"a": 6.628, "c": 5.298}, "sites": [["Zr", "8h", 0.1576, 0.6576, 0], ["Si", "4a", 0, 0, 0.25]], "relaxed_in": "r²SCAN", "starting_structure": "a measured one from the Crystallography Open Database"}, "values": {"filled_shells": {"Zr 4d": {"electrons_per_atom": 3.1, "centre_eV": -1.44, "lower_mark_eV": -4.4, "upper_mark_eV": -0.4}, "Si 3p": {"electrons_per_atom": 3.0, "centre_eV": -2.85, "lower_mark_eV": -5.9, "upper_mark_eV": -1.1}}, "states_at_the_fermi_level_per_eV_per_atom": 0.44, "mean_states_per_eV_per_atom_in_ranges_from_the_fermi_level": {"−1.5 to 0 eV": 1.1, "−0.3 to 0 eV": 0.53, "0 to 0.3 eV": 0.39, "0 to 1.5 eV": 0.53}, "shares_at_the_fermi_level_percent": {"Zr 4d": 81, "Si 3p": 7, "the rest": 11}, "states_at_the_fermi_level_per_eV_per_atom_of_its_element": {"Zr 4d": 0.54, "Si 3p": 0.093}}, "ground_state": {"method": "r²SCAN", "program": "our DFT code", "energy_above_hull_meV_per_atom": 0, "magnetic_order": "none"}, "notes_on_the_results": {"notes": ["Within 1.5 eV of the Fermi level the density of states, per eV and atom and averaged over about 0.1 eV, is highest (1.72) at −0.70 eV. It stays above half of that from −1.53 to −0.38 eV. Within 1.5 eV of the Fermi level it is lowest (0.27) at +0.30 eV."]}, "run_times": {"this_property": ["Our DFT code, r²SCAN single point with density of states (6 atoms, 9×9×9 k-mesh, 16×16×16 k-mesh for the density of states): 15 s on 16 vCPUs (AMD EPYC)."]}}